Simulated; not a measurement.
{"material": "I4/mmm MoSi₂(001) on P4₂/mnm CrO₂(100)", "family": "joints between two conductors", "design": {"substrate": "CrO2", "film": "MoSi2", "fit": 1}, "method": "One abrupt interface between two stoichiometric slabs in vacuum, at 0 K, with the film strained to the substrate. Indices are on the axes of each space group's standard setting. Each crystal was relaxed beforehand in r²SCAN+rVV10 in VASP. The learned potential PET-MAD ranked its faces and endings, and with D3 chose the arrangement, and but for magnetic metals and some other magnets set the film's thinning and inner displacements and each slab's far face, which DFT holds as they are. r²SCAN+rVV10 in our DFT code (PAW, 480 eV, dipole correction) relaxed up to 6 Å on each side of the interface, and the same atoms of each slab alone, for up to three pairs of endings. The values are those of the pair with the highest work of separation less the cost of its two cuts, which is the potential's less what the bare slabs gain in DFT.", "check_against_measurements": {"summary": "The works were compared with published values for 30 pairs. The 6 pairs of solid elements, whose values rest on estimated surface energies, were 0.27 J/m² off (root mean square), but the 24 of a metal on a carbide, nitride or boride, mostly measured as liquid drops and then raised by 28% (the median by which the solid metals' calculated surface energies exceed their liquids' measured surface tensions), were 1.3 J/m² too high on average, and their differences hardly beat predicting none (1.15 against 1.26 J/m²). The work functions of 41 faces, nearly all of elements, were 0.31 eV off, and 0.11 eV too low on average. Works between other compounds, and the distance, are unchecked. About a fifth of the library was added after this comparison: most of its magnets, ordered alloys and semimetals, every crystal of over 24 atoms, and those with Pr, Nd or a noble gas.", "properties": {"work of separation": {"bar": "missed, with an error in a change of 1.18 J/m², against a bar of 0.45 and 1.44 for predicting no change", "least_change_taken_as_resolved": "1.45 J/m²"}, "contact potential": {"bar": "missed, with an error in a change of 0.41 eV, against a bar of 0.30 and 0.82 for predicting no change", "least_change_taken_as_resolved": "0.45 eV"}}}, "warnings": ["r²SCAN often makes a magnetic metal's moments too large, as it may CrO₂'s.", "Nothing tests how far the two crystals would react in time, or whether this interface could be grown. Other faces, endings or oxygen contents can give very different values."], "substrate": {"formula": "CrO2", "space_group": "P4_2/mnm", "lattice_lengths_A": [4.406, 4.406, 2.914], "face": "(100)", "cells_in_the_ending": 1, "outer_planes_before_relaxing": "O, Cr at 0.9 Å, O at 1.7 Å, O at 2.2 Å", "on_the_relaxed_bare_face": "each element's outermost atom lies at a depth of 0.0 Å for O and 0.9 Å for Cr", "bare_work_function_eV": 6.46}, "film": {"formula": "MoSi2", "space_group": "I4/mmm", "lattice_lengths_A": [3.198, 3.198, 7.817], "face": "(001)", "cells_in_the_ending": 1, "outer_planes_before_relaxing": "Si, Mo at 1.3 Å, Si at 2.6 Å", "on_the_relaxed_bare_face": "each element's outermost atom lies at a depth of 0.0 Å for Si and 1.3 Å for Mo", "note": "The lattice lengths are the unstrained crystal's, and the bare levels the strained film's.", "bare_work_function_eV": 4.65}, "fit": "4 cells of MoSi₂(001) on 3 of CrO₂(100), with [110] along [010], in 38.5 Å² and 90 atoms; the film is strained by −2.6% and −3.4% in the plane and +1.6% along its normal", "values": {"work_of_separation_J_per_m2": 3.49, "shortest_distance_across_A": 1.64, "contact_potential_eV": -1.81}, "standard_errors": {}, "definitions": {"work_of_separation_J_per_m2": "The energy to part the interface into two relaxed slabs, with the film still strained.", "shortest_distance_across_A": "The shortest distance between an atom of the substrate and one of the film.", "contact_potential_eV": "The film's work function less the substrate's, on the bare faces that join."}, "search": ["the learned potential PET-MAD, with D3's dispersion, relaxed 32 placings, and has a work of separation of 1.83 J/m² for this one", "CrO₂ ends, before relaxing and in one cell of its face, in O, Cr at 0.9 Å, O at 1.7 Å, O at 2.2 Å", "MoSi₂ ends, before relaxing and in one cell of its face, in Si, Mo at 1.3 Å, Si at 2.6 Å", "the potential has no spin, and was given V in place of Cr", "in the search, magnetic CrO₂ kept its bulk's structure throughout"], "other_endings": [], "bonding": "shortest distance across 1.64 Å (Si–O, the film's atom first); contacts within 1.17 times their covalent radii and 0.7 Å of both atoms' shortest: Si–O 7.8 per nm² at 1.64–1.66 Å, Si–Cr 2.6 per nm² at 2.64 Å", "magnetism": ["bulk CrO₂ is ferromagnetic, with 2.3 µB on Cr and 2.0 µB for each formula unit, which came lowest from 7 collinear starts in VASP's r²SCAN before it was relaxed, by 91 meV for each magnetic atom; longer and non-collinear orders weren't tried, and the real crystal's may differ", "in our DFT code's spheres, which differ from VASP's, its magnetic atoms nearest the interface have 1.8 to 2.3 µB on Cr, against 1.6 µB on Cr at the bare face; inside the slab they have 1.9 µB on Cr", "with spins started as in the bulk, the joined cell has 38.5 µB, and its parts 36.0"], "moments_of_the_structures_atoms_bohr_magnetons": [-0.29, 1.94, -0.09, -0.1, 1.85, -0.12, -0.11, 1.86, -0.1, -0.1, 1.85, -0.09, -0.1, 2.0, -0.06, -0.09, 1.83, 0.02, -0.29, 1.94, -0.09, -0.1, 1.85, -0.12, -0.12, 1.86, -0.1, -0.1, 1.86, -0.09, -0.1, 2.0, -0.05, -0.09, 2.3, 0.02, -0.29, 1.94, -0.09, -0.1, 1.85, -0.12, -0.11, 1.86, -0.1, -0.1, 1.85, -0.1, -0.1, 1.87, -0.06, -0.01, 1.84, -0.03, -0.0, -0.0, -0.0, 0.0, -0.01, -0.0, 0.0, -0.02, -0.04, -0.0, -0.0, 0.0, 0.0, -0.01, 0.0, 0.0, -0.04, 0.0, -0.0, -0.0, -0.0, 0.0, -0.0, -0.0, -0.0, -0.01, -0.0, -0.0, -0.0, -0.0, 0.0, -0.0, -0.0, -0.0, -0.01, -0.0], "structure": {"cell_A": [[0.0, 4.406, 0.0], [-8.742, 0.0, 0.0], [0.0, 0.0, 38.4]], "symbols": "O Cr O O Cr O O Cr O O Cr O O Cr O O Cr O O Cr O O Cr O O Cr O O Cr O O Cr O O Cr O O Cr O O Cr O O Cr O O Cr O O Cr O O Cr O Si Mo Si Si Mo Si Si Mo Si Si Mo Si Si Mo Si Si Mo Si Si Mo Si Si Mo Si Si Mo Si Si Mo Si Si Mo Si Si Mo Si", "substrate_atoms": 54, "positions_from_the_learned_potential_A": [[-5.83, 1.33, 6.82], [-4.37, 2.2, 7.69], [-5.83, 3.07, 8.56], [-4.37, 0.87, 9.02], [-5.83, 0.0, 9.89], [-4.37, 3.54, 10.76], [-5.83, 1.33, 11.22], [-4.37, 2.2, 12.09], [-5.83, 3.07, 12.96], [-4.37, 0.87, 13.43], [-5.83, 0.0, 14.3], [-4.37, 3.54, 15.16], [-5.83, 1.33, 15.63], [-4.37, 2.2, 16.5], [-5.83, 3.07, 17.37], [-4.37, 0.87, 17.83], [-5.83, 0.0, 18.7], [-4.37, 3.54, 19.57], [-2.91, 1.33, 6.82], [-1.46, 2.2, 7.69], [-2.91, 3.07, 8.56], [-1.46, 0.87, 9.02], [-2.91, 0.0, 9.89], [-1.46, 3.54, 10.76], [-2.91, 1.33, 11.22], [-1.46, 2.2, 12.09], [-2.91, 3.07, 12.96], [-1.46, 0.87, 13.43], [-2.91, 0.0, 14.3], [-1.46, 3.54, 15.16], [-2.91, 1.33, 15.63], [-1.46, 2.2, 16.5], [-2.91, 3.07, 17.37], [-1.46, 0.87, 17.83], [-2.91, 0.0, 18.7], [-1.46, 3.54, 19.57], [0.0, 1.33, 6.82], [-7.29, 2.2, 7.69], [0.0, 3.07, 8.56], [-7.29, 0.87, 9.02], [0.0, 0.0, 9.89], [-7.29, 3.54, 10.76], [0.0, 1.33, 11.22], [-7.29, 2.2, 12.09], [0.0, 3.07, 12.96], [-7.29, 0.87, 13.43], [0.0, 0.0, 14.3], [-7.29, 3.54, 15.16], [0.0, 1.33, 15.63], [-7.29, 2.2, 16.5], [0.0, 3.07, 17.37], [-7.29, 0.87, 17.83], [0.0, 0.0, 18.7], [-7.29, 3.54, 19.57], [-2.92, 1.18, 31.58], [-2.92, 3.38, 30.27], [-2.92, 1.18, 29.02], [-2.92, 3.38, 27.7], [-2.92, 1.18, 26.4], [-2.92, 3.38, 25.11], [-2.92, 1.17, 23.79], [-2.92, 3.37, 22.63], [-2.92, 1.18, 21.07], [-7.29, 1.18, 31.58], [-7.29, 3.38, 30.27], [-7.29, 1.18, 29.02], [-7.29, 3.38, 27.7], [-7.29, 1.18, 26.4], [-7.29, 3.38, 25.08], [-7.29, 1.19, 23.73], [-7.29, 3.39, 22.47], [-7.29, 1.25, 21.07], [-5.1, 3.38, 31.58], [-5.1, 1.18, 30.27], [-5.1, 3.38, 29.02], [-5.1, 1.18, 27.7], [-5.1, 3.38, 26.4], [-5.1, 1.17, 25.09], [-5.13, 3.38, 23.79], [-5.11, 1.17, 22.45], [-4.89, 3.35, 21.19], [-0.73, 3.38, 31.58], [-0.73, 1.18, 30.27], [-0.73, 3.38, 29.02], [-0.73, 1.18, 27.7], [-0.73, 3.38, 26.4], [-0.73, 1.18, 25.09], [-0.7, 3.38, 23.79], [-0.73, 1.17, 22.45], [-0.94, 3.35, 21.19]], "relaxed_positions_A": [[-5.83, 1.33, 6.82], [-4.37, 2.2, 7.69], [-5.83, 3.07, 8.56], [-4.37, 0.87, 9.02], [-5.83, 0.0, 9.89], [-4.37, 3.54, 10.76], [-5.83, 1.33, 11.22], [-4.37, 2.2, 12.09], [-5.83, 3.07, 12.96], [-4.37, 0.87, 13.43], [-5.82, 0.0, 14.27], [-4.36, 3.53, 15.18], [-5.8, 1.33, 15.63], [-4.35, 2.2, 16.5], [-5.86, 3.08, 17.37], [-4.37, 0.88, 18.03], [-5.85, 0.01, 18.51], [-4.64, 3.41, 19.73], [-2.91, 1.33, 6.82], [-1.46, 2.2, 7.69], [-2.91, 3.07, 8.56], [-1.46, 0.87, 9.02], [-2.91, 0.0, 9.89], [-1.46, 3.54, 10.76], [-2.91, 1.33, 11.22], [-1.46, 2.2, 12.09], [-2.91, 3.07, 12.96], [-1.46, 0.87, 13.43], [-2.91, -0.02, 14.29], [-1.46, 3.53, 15.18], [-2.91, 1.31, 15.68], [-1.48, 2.2, 16.5], [-2.91, 3.04, 17.44], [-1.45, 0.88, 18.03], [-2.91, -0.08, 18.83], [-1.18, 3.4, 19.73], [0.0, 1.33, 6.82], [-7.29, 2.2, 7.69], [0.0, 3.07, 8.56], [-7.29, 0.87, 9.02], [0.0, 0.0, 9.89], [-7.29, 3.54, 10.76], [0.0, 1.33, 11.22], [-7.29, 2.2, 12.09], [0.0, 3.07, 12.96], [-7.29, 0.87, 13.43], [-0.01, 0.0, 14.27], [-7.29, 3.55, 15.12], [-0.03, 1.33, 15.63], [-7.28, 2.22, 16.36], [0.03, 3.08, 17.37], [-7.28, 0.92, 17.73], [0.02, 0.01, 18.51], [-7.28, 4.47, 19.91], [-2.91, 0.9, 31.9], [-2.91, 3.1, 30.58], [-2.91, 0.9, 29.33], [-2.91, 3.1, 28.01], [-2.91, 0.9, 26.71], [-2.91, 3.11, 25.39], [-2.91, 0.92, 24.04], [-2.91, 3.12, 22.86], [-2.91, 0.96, 21.26], [-7.28, 0.9, 31.9], [-7.28, 3.1, 30.58], [-7.28, 0.9, 29.33], [-7.28, 3.1, 28.01], [-7.28, 0.9, 26.71], [-7.28, 3.08, 25.37], [-7.28, 0.84, 24.06], [-7.28, 3.03, 22.79], [-7.28, 0.72, 21.44], [-5.09, 3.1, 31.9], [-5.1, 0.9, 30.58], [-5.1, 3.1, 29.33], [-5.1, 0.9, 28.01], [-5.1, 3.1, 26.71], [-5.09, 0.91, 25.38], [-5.12, 3.12, 24.06], [-5.1, 0.93, 22.73], [-4.88, 3.17, 21.34], [-0.72, 3.1, 31.9], [-0.72, 0.9, 30.58], [-0.72, 3.1, 29.33], [-0.73, 0.9, 28.01], [-0.73, 3.1, 26.71], [-0.73, 0.91, 25.38], [-0.71, 3.12, 24.06], [-0.72, 0.93, 22.73], [-0.95, 3.17, 21.34]], "largest_force_eV_per_A": 0.061}, "run_times": ["structure search with the learned potential PET-MAD and D3 (90 atoms): 133 s on 16 vCPUs (AMD EPYC).", "r²SCAN+rVV10 relaxation of a slab in our DFT code, 3 runs (36 to 90 atoms): 65 to 1,412 s each on 16 vCPUs (AMD EPYC, Intel Xeon).", "r²SCAN+rVV10 relaxation of a slab in our DFT code (90 atoms): 968 s on 16 vCPUs (AMD EPYC).", "r²SCAN+rVV10 single point of a slab in our DFT code (90 atoms): 2,015 s on 16 vCPUs (AMD EPYC).", "r²SCAN+rVV10 single point of a slab in our DFT code, 2 runs (36 to 54 atoms): 27 to 185 s each on 16 vCPUs (AMD EPYC, Intel Xeon)."]}